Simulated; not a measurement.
{"formula": "MgHgTe2", "space_group": "I-42d", "property": "point defect", "of": {"defect": "Mg vacancy"}, "method": {"name": "r²SCAN+rVV10 supercell at one k-point, searched from several starting structures in PBEsol, corrected for its size, and set against HSE06's band edges", "program": "VASP 6.6.1, with our DFT code for the band edges and the permittivity, and pydefect 0.10.1 for the correction", "known_error": "This sort of defect wasn't checked systematically, but donors' levels deeper than 0.1 eV were 0.4 eV from measured ones on average, and anion vacancies' 0.6 eV, and localised holes were up to 0.8 eV too deep; formation energies were 0.5 eV off for Schottky and Frenkel pairs, nearly all in halides, and a like calculation of neutral oxygen vacancies was 0.8 eV off."}, "notes": ["Charges from +4 to −2 were calculated, in a supercell of 48 atoms whose images lie 12.1 Å apart. There, at one mean-value k-point, away from Γ, VASP relaxed 31 defect structures with PBEsol, and then, with r²SCAN+rVV10, the best at each charge that the defect held. A relaxation stops, often at its first step in the second functional, once it is predicted to gain under 4 meV more in the first or 8 meV in the second, and that gain is counted. One that runs out of steps may have up to 50 meV left. The size correction (after Kumagai and Oba) uses a static permittivity of 12.3 to 13.8 by axis.", "At a charge of 0 or above, the vacancy's holes can bond the anions around it in many ways. So further starting structures brought those anions together, or moved one towards the empty site. The most promising new structures, if any, were also relaxed in r²SCAN+rVV10, and count where it finds them clearly lower. A still lower one isn't ruled out.", "The remaining notes are on the crystal's structure and ground state.", "The gap in r²SCAN+rVV10 is typically 20 to 30% too narrow, by our tests.", "With spin–orbit coupling a gap in r²SCAN+rVV10 is usually too narrow, so it needn't be nearer the real one than the gap without."], "caution": "Some of these results are doubtful; see the notes after them.", "values": {"host_band_gap_eV": 1.63, "stable_charges": [2, 0, -1, -2], "further_charges_may_be_stable": true, "transition_levels": [{"charges": "+2/0", "above_valence_band_eV": 0.32, "below_conduction_band_eV": 1.31}, {"charges": "0/-1", "above_valence_band_eV": 0.64, "below_conduction_band_eV": 0.99}, {"charges": "-1/-2", "above_valence_band_eV": 0.64, "below_conduction_band_eV": 0.99, "kind": "hole localised at the defect"}], "formation_energy_with_fermi_level_at_valence_band_top_eV": {"+2": 0.82, "0": 1.46, "-1": 2.09, "-2": 2.73}, "formation_energy_with_fermi_level_in_mid_gap_eV": 1.1, "growth_for_these_energies": {"favours_the_defect": "most", "chemical_potentials_from_elements_at_0_K_eV": {"Mg": -1.97}, "in_equilibrium_with": ["the phases into which the crystal would decompose, in its place", "solid MgTe from the Materials Project", "solid MgTe₂ from the Materials Project"]}, "opposite_growth": {"chemical_potentials_from_elements_at_0_K_eV": {"Mg": -1.74}, "in_equilibrium_with": ["the phases into which the crystal would decompose, in its place", "elemental Hg", "solid HgTe from the Materials Project", "solid MgTe from the Materials Project"], "adds_to_formation_energy_eV": 0.23}, "unpaired_electrons": {"+2": 0, "0": 0, "-1": 1, "-2": 0}}, "structure": {"cell": {"a": 6.464, "c": 13.029}, "sites": [["Mg", "4a", 0, 0, 0], ["Hg", "4b", 0, 0, 0.5], ["Te", "8d", 0.2431, 0.25, 0.125]], "relaxed_in": "r²SCAN+rVV10", "starting_structure": "a calculated one from the Alexandria database"}, "ground_state": {"method": "r²SCAN+rVV10", "program": "our DFT code", "energy_above_hull_meV_per_atom": 15, "magnetic_order": "none"}, "notes_on_the_results": {"notes": ["Aligned by the mean electrostatic potential, HSE06's valence-band top lies 0.24 eV below r²SCAN+rVV10's, and its conduction-band bottom 0.14 eV above r²SCAN+rVV10's, whose gap is 1.25 eV with the supercell's settings. These values leave out spin–orbit coupling, which narrows the ground state's gap by 0.24 eV. Unless it is said below, a deep level stays put while those edges move, so its depth changes by that edge's shift.", "The level (+2/0) takes more than one electron at once, and there the charge +1 lies at most 0.32 eV higher (which is what a free hole adds to the charge of 0), so the size of any negative U isn't known. At the level (−1/−2) the hole is localised on a single Te (one with 2 Hg and 1 Mg neighbours). Its energy is taken from the orbital that it empties, in the distorted cell with that orbital filled, since r²SCAN would spread it out, and moves with the valence-band top from r²SCAN to HSE06. In our tests holes that spread this far over their neighbours came out 0.2 to 0.3 eV too deep in a cell of the usual size.", "At a charge of −2, its 4 nearest Te (at first 2.78 Å away) move about 0.3 Å inwards. At a charge of 0, its 4 nearest Te (at first 2.78 Å away) move by 0.2 to 0.6 Å inwards, and two Te have formed a bond of 2.84 Å. At a charge of +2, its 4 nearest Te (at first 2.78 Å away) move about 0.6 Å inwards, and 4 atoms have between them formed 2 Te–Te bonds of 2.84 Å. At a charge of −1 the defect has the localised hole. 50% of its orbital is on one Te, with 21% in all on three more Te, up to 4.6 Å away. The first Te's bond to Mg, of 2.76 Å, lengthens by 0.05 Å, and its 2 bonds to Hg, of 2.77 Å, lengthen by between 0.07 and 0.13 Å. The Te moves 0.37 Å relative to those neighbours.", "These energies put the crystal 15 meV per atom above its competing phases of other formulas, which is within the functional's error, so it is taken as level with them, which narrows the chemical potentials' range or fixes them.", "The following capture's numbers are only for information, and aren't settled, since the carrier is loosely trapped, and in GaN such a one's emission came out 0.8 eV too low. At a charge of −1 the defect can capture an electron from the conduction-band bottom, which frees 0.99 eV. The atoms then move, by 7.5 amu^½ Å in mass-weighted distance, and give 0.32 eV to phonons, so the emission peaks at 0.67 eV. Of that relaxation, 0.09 eV is the correction for the cell's size, mostly for the ions' polarisation beyond it. The motion and its forces are only those within the cell. By the forces that set off that motion, the phonons' mean energy is 13 meV, and so the Huang–Rhys factor is 24. That makes the band 0.16 eV wide at half its height in the cold, and 0.31 eV at 300 K. The two states' parabolas cross 0.35 eV up, which is the classical barrier to capture without light. Any error in HSE06's gap passes into these energies.", "With the Fermi level less than 0.27 eV below the conduction-band bottom its energy is below zero, so it would form until it had pushed the Fermi level back.", "The charge −1 is stable by only 0.01 eV, which is within this method's error, so it may not be stable at all.", "Another form of this crystal is 3 meV per atom lower, so this one may be unstable to a distortion that this supercell can't hold."]}, "run_times": {"this_property": ["Our DFT code, r²SCAN single point, 2 runs (8 atoms): 9 s (32 k-points) and 13 s (147 k-points) on 4 vCPUs (AMD EPYC).", "Our DFT code, r²SCAN single point with band energies, 3 runs (8 atoms): from 9 s (32 k-points, bands at 3 k-points) to 14 s (75 k-points, bands at 4 k-points) on 4 vCPUs (AMD EPYC), summing to 36 s.", "Our DFT code, HSE06 single point (8 atoms, 75 k-points): 50 s on 16 vCPUs (AMD EPYC).", "Our DFT code, r²SCAN DFPT Γ-point phonons, permittivity and Born charges with their ground state (8 atoms, 75 k-points, further k-points of its own for the field's response): 32 s on 16 vCPUs (AMD EPYC).", "pydefect, finite-size charge corrections, 39 runs: 2 to 5 s each on 4 vCPUs (AMD EPYC), summing to 99 s.", "Its runs, timed or not, include those on the perfect crystal, and any on an element, but not those behind its hull of competing phases."]}}